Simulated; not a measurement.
{"formula": "AlSb", "space_group": "F-43m", "property": "point defect", "of": {"defect": "Al on Sb's site"}, "method": {"name": "r²SCAN+rVV10 supercell at one k-point, searched from several starting structures in PBEsol, corrected for its size, and set against HSE06's band edges, with the energies of the states that are stable or nearly so from a larger supercell of 128 atoms", "program": "VASP 6.6.1, with our DFT code for the band edges and the permittivity, and pydefect 0.10.1 for the correction", "known_error": "This sort of defect wasn't checked systematically, but donors' levels deeper than 0.1 eV were 0.4 eV from measured ones on average, and anion vacancies' 0.6 eV; formation energies were 0.5 eV off for Schottky and Frenkel pairs, nearly all in halides, and a like calculation of neutral oxygen vacancies was 0.8 eV off; those tests had no larger supercell."}, "notes": ["Charges from 0 to −2 were calculated, in a supercell of 54 atoms whose images lie 13.1 Å apart. There, at one mean-value k-point, away from Γ, VASP relaxed eight defect structures with PBEsol, and then, with r²SCAN+rVV10, the best at each charge that the defect held. A relaxation stops, often at its first step in the second functional, once it is predicted to gain under 4 meV more in the first or 8 meV in the second, and that gain is counted. One that runs out of steps may have up to 50 meV left. The size correction (after Kumagai and Oba) uses a static permittivity of 11.4.", "Only the nearest neighbours are listed, so longer bonds may be left out.", "The remaining notes are on the crystal's structure and ground state.", "The gap in r²SCAN+rVV10 is typically 20 to 30% too narrow, by our tests.", "With spin–orbit coupling a gap in r²SCAN+rVV10 is usually too narrow, so it needn't be nearer the real one than the gap without."], "caution": "Some of these results are doubtful; see the notes after them.", "structure": {"cell": {"a": 6.158}, "sites": [["Al", "4a", 0, 0, 0], ["Sb", "4c", 0.25, 0.25, 0.25]], "relaxed_in": "r²SCAN+rVV10", "starting_structure": "a measured one from the Crystallography Open Database"}, "values": {"host_band_gap_eV": 1.76, "stable_charges": [0, -1, -2], "further_charges_may_be_stable": true, "transition_levels": [{"charges": "0/-1", "above_valence_band_eV": 0.49, "below_conduction_band_eV": 1.27}, {"charges": "-1/-2", "above_valence_band_eV": 0.98, "below_conduction_band_eV": 0.78}], "formation_energy_with_fermi_level_at_valence_band_top_eV": {"0": 2.45, "-1": 2.95, "-2": 3.93}, "formation_energy_with_fermi_level_in_mid_gap_eV": 2.07, "growth_for_these_energies": {"favours_the_defect": "most", "chemical_potentials_from_elements_at_0_K_eV": {"Al": 0.0, "Sb": -0.48}, "in_equilibrium_with": ["elemental Al"]}, "opposite_growth": {"chemical_potentials_from_elements_at_0_K_eV": {"Al": -0.48, "Sb": 0.0}, "in_equilibrium_with": ["elemental Sb"], "adds_to_formation_energy_eV": 0.95}, "unpaired_electrons": {"0": 0, "-1": 1, "-2": 0}, "capture_of_a_carrier": {"charge_before": -2, "captures": "hole", "zero_phonon_line_eV": 0.98, "relaxation_energy_eV": 0.18, "mean_phonon_energy_meV": 32, "huang_rhys_factor": 5.6, "classical_barrier_to_nonradiative_capture_eV": 0.89, "emission_peak_if_radiative_eV": 0.8, "emission_width_at_300_K_eV": 0.24}}, "ground_state": {"method": "r²SCAN+rVV10", "program": "our DFT code", "energy_above_hull_meV_per_atom": 0, "magnetic_order": "none"}, "notes_on_the_results": {"notes": ["Aligned by the mean electrostatic potential, HSE06's valence-band top lies 0.21 eV below r²SCAN+rVV10's, and its conduction-band bottom 0.13 eV above r²SCAN+rVV10's, whose gap is 1.42 eV with the supercell's settings. These values leave out spin–orbit coupling, which narrows the ground state's gap by 0.21 eV. Unless it is said below, a deep level stays put while those edges move, so its depth changes by that edge's shift.", "With r²SCAN+rVV10, VASP also relaxed the states that are stable or nearly so in a larger supercell, of 128 atoms whose images lie 17.4 Å apart, and corrected them likewise. That changed their energies by +0.16 eV at 0, +0.08 eV at −1 and −0.02 eV at −2. The results include those changes, while the structures, the relaxation that follows a capture and any other state's energy are the first cell's. Counting from the valence-band top, the first cell alone gave (0/−1) at 0.57 eV; (−1/−2) at 1.09 eV. A still larger cell might move (−1/−2) by up to as much again, either way.", "At a charge of −2, it has 4 Al at 2.49 Å, where Sb had 4 Al at 2.67 Å. At a charge of −1, with one unpaired electron and 65% of the atoms' spin on three Al and two Sb, it has 4 Al at 2.51 to 2.58 Å, where Sb had 4 Al at 2.67 Å. At a charge of 0, it has 4 Al at 2.51 to 2.68 Å, where Sb had 4 Al at 2.67 Å.", "At a charge of −2 the defect can capture a hole from the valence-band top, which frees 0.98 eV. The atoms then move, by 1.9 amu^½ Å in mass-weighted distance, and give 0.18 eV to phonons, so the emission peaks at 0.80 eV. By the forces that set off that motion, the phonons' mean energy is 32 meV, and so the Huang–Rhys factor is 5.6. That makes the band 0.18 eV wide at half its height in the cold, and 0.24 eV at 300 K. The two states' parabolas cross 0.89 eV up, which is the classical barrier to capture without light. Any error in HSE06's gap passes into these energies. Stiff modes rule the phonons' mean energy, so the Huang–Rhys factor is a lower bound. In our tests in GaN, this method's emission peaks were 0.15 to 0.9 eV too low.", "No run was made at a positive charge, since the search stops where PBEsol shows no level of the defect's own for more holes, so such a state isn't ruled out.", "These further numbers aren't settled. At a charge of −1 the search for a trapped hole found one that is bound by 1.09 eV, but only 16% of it lies on its leading atom. The distortion that traps the hole costs 0.24 eV, so that its light would peak at 0.43 eV."]}, "run_times": {"this_property": ["Our DFT code, r²SCAN single point, 2 runs (2 atoms): 2 s (6×6×6 k-mesh) and 2 s (9×9×9 k-mesh) on 4 vCPUs (AMD EPYC).", "Our DFT code, r²SCAN single point with band energies, 3 runs (2 atoms): from 2 s (6×6×6 k-mesh, bands at 46 k-points) to 3 s (6×6×6 k-mesh, bands at 19 k-points) on 4 vCPUs (AMD EPYC), summing to 7 s.", "Our DFT code, HSE06 single point with band energies (2 atoms, 6×6×6 k-mesh, bands at 3 k-points): 6 s on 16 vCPUs (AMD EPYC).", "Our DFT code, r²SCAN DFPT Γ-point phonons, permittivity and Born charges with their ground state (2 atoms, 6×6×6 k-mesh, 11×11×11 k-mesh for the density and further k-points of its own for the field's response): 11 s on 4 vCPUs (AMD EPYC).", "pydefect, finite-size charge corrections, 16 runs: 2 to 3 s each on 4 vCPUs, summing to 42 s.", "Its runs, timed or not, include those on the perfect crystal, and any on an element, but not those behind its hull of competing phases."]}}